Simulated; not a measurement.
{"compound": "Ca(C9H23N3)(C2H12B2N)2", "formula": "C13H47B4CaN5", "g_per_mol": 356.9, "ligands_with_charges_guessed_from_their_bond_lengths": {"C9H23N3": "CN(C)CCN(C)CCN(C)C, bound by 3 N in the start", "C2H12B2N": "[BH3-][N+]([BH3-])(C)C, bound by 2 B and 4 H in the start"}, "crystal": "This packing is hypothetical. The start is the measured structure of Ba(C9H23N3)(C2H12B2N)2 (at 193 K, Scott R. Daly et al., 2012, doi:10.1021/ic2016879; COD 4329404), with its Ba replaced by Ca. A real crystal of the compound, if there is one, may pack or join in another way, which would probably make it less volatile. As it's used here, it's in P2_1/c and is made of molecules, with 4 C13H47B4CaN5 in a primitive cell.", "method": "Plane-wave PAW DFT in VASP 6.6.1, at 520 eV, without spin–orbit coupling. rev-vdW-DF2 relaxed the crystal, with its cell and in its starting symmetry unless a mode at Γ proved clearly unstable, and the free molecule. r²SCAN-D4, r²SCAN+rVV10 and, in all but the dearest crystals, PBE0-D4 are single points on those structures. The compound is taken to stay this crystal and to evaporate whole: melting, other crystal forms, the loss of a ligand and decomposition weren't calculated, so a value doesn't show that it can be sublimed. Each molecule is in a cube that keeps it over 9 Å from its images, with a dipole correction. The crystal's k-mesh is 2×1×1 for its energies, in a primitive cell of 9.2×14.4×17.9 Å, and repeats over at least 10.5 Å for its relaxation. PBE0's exact exchange is cut off at 7 Å in both phases. No larger or smaller molecule was tried in the vapour. Its vibrations weren't calculated, so it has no vapour pressure, and the crystal's stability is untested.", "known_errors": ["In a check against measurements, rev-vdW-DF2 met our marks for enthalpies and temperatures, but missed our mark for changes between like compounds. They're mostly halides, carbonyls, cyclopentadienyls and β-diketonates, with no amide or alkoxide. Some vibrations, single points and gases' shapes were redone after its first scores.", "On 69 measured crystals the enthalpy's mean error was 13% in rev-vdW-DF2, 13% in r²SCAN-D4, 19% in r²SCAN+rVV10 and 11% in PBE0-D4, with biases of +8%, +3%, +17% and +3%. Part of that is the measurements', as two of one compound differ by 13% on average, in the 39 that have several. In rev-vdW-DF2 the change between 92 like pairs was off by 14 kJ/mol (81% of its mean size), with the right sign in 40 of the 53 changes of 10 kJ/mol or more.", "On 29, the kelvins at which a measured pressure is reached were off by 8%, 12%, 8% and 12%, in that order of methods, and the pressures by a mean 1.0, 1.6, 1.0 and 1.7 powers of ten. For the 16 metal-organics, hypothetical packings included, log10 of the calculated pressure over the measured one averaged +1.2, +1.9, +0.1 and +2.4, and 9 M(acac)3's entropies of sublimation were 12 to 20% too high, which r²SCAN+rVV10's high enthalpies offset.", "Hypothetical packings were off by 24% in 25 enthalpies and 15% in 6 temperatures, in rev-vdW-DF2. The worst temperature, ZrBr4's, was off by -44%.", "A second DFT program, our DFT code, repeated 44 early crystals' static energies on the same structures. It differed by a mean 1.5% in r²SCAN+rVV10, but was always lower in rev-vdW-DF2: by 4 to 7% for compounds with carbon, and by up to 18% for halides.", "In small crystals, 680 eV (six tested) or finer grids (five) moved the static energies by 0.6% at most. Another 3 Å on the least vacuum and the mesh's least repeat (eleven) moved them by up to 0.3%, or 2% in SbI3. A larger cell for the vibrations moved six crystals' entropies by up to 1.6%, and their lowest optical modes by up to 7%, but in 39 whose first cell had forces of over 0.04 eV/Å it moved the entropy by up to 6%, and in 17 of those a low mode by 10 to 58%. ", "For a random 30 early molecules of over 35 atoms, a longer search of the gas's shapes, from another seed, gained at most 0.6 kJ/mol (0.3% of the static energy). "], "spin": {"net_unpaired_electrons": "0", "about": "No other spin of the crystal's own molecule was calculated."}, "sublimation": [{"change": "Ca(C9H23N3)(C2H12B2N)2, crystal → Ca(C9H23N3)(C2H12B2N)2, gas", "static_energy_kJ_per_mol": {"rev-vdW-DF2": 147.9, "r²SCAN-D4": 130.9, "r²SCAN+rVV10": 147.9, "PBE0-D4": 130.1, "range": "17.8 kJ/mol, 13% of their mean size"}, "enthalpy_at_298_K_kJ_per_mol_guessed_as_2RT_less": {"rev-vdW-DF2": 142.9, "r²SCAN-D4": 125.9, "r²SCAN+rVV10": 142.9, "PBE0-D4": 125.1, "range": "17.8 kJ/mol, 13% of their mean size"}}], "parts_of_the_first_static_energy_kJ_per_mol": {"parting_the_rigid_molecules_in_rev-vdW-DF2": 157.2, "their_relaxing_in_the_gas_in_rev-vdW-DF2": -9.3, "the_D4_term_of_r²SCAN-D4": 80.5, "the_D4_term_of_PBE0-D4": 127.5}, "in_rev-vdW-DF2": {"mean_bonds_Å": {"relaxed_crystal": {"Ca–N": 2.687, "Ca–B": 2.911}, "gas": {"Ca–N": 2.762, "Ca–B": 2.837}}, "crystal": {"density_g_per_cm3": 1.002, "short_contacts_between_molecules_Å": {"B···H": 2.73, "H···H": 2.08, "C···H": 2.91}, "space_group": "P2_1/c", "hall_symbol": "-P 2ybc", "cell_Å_and_degrees": [9.223, 17.919, 16.365, 90.0, 118.953, 90.0], "fractional_sites": "Ca 0.5535 0.7782 0.9255; N 0.5646 0.9013 0.7668; N 0.8633 0.6333 0.0148; N 0.2994 0.6815 0.8393; N 0.6347 0.8555 0.0817; N 0.2827 0.8263 0.9312; C 0.6900 0.8983 0.7349; C 0.4514 0.9647 0.7195; C 0.0444 0.6412 0.0526; C 0.8276 0.5553 0.0290; C 0.2772 0.6599 0.7469; C 0.3327 0.6137 0.8967; C 0.6731 0.8057 0.1616; C 0.7788 0.9042 0.1071; C 0.1960 0.8855 0.8616; C 0.1453 0.7175 0.8269; C 0.4900 0.9021 0.0634; C 0.1714 0.7615 0.9123; C 0.3316 0.8566 0.0254; B 0.4624 0.8256 0.7409; B 0.6547 0.9125 0.8769; B 0.7701 0.6547 0.9069; B 0.8066 0.6884 0.0692; H 0.6290 0.8906 0.6586; H 0.7729 0.8507 0.7684; H 0.7634 0.9502 0.7545; H 0.3565 0.9675 0.7417; H 0.3898 0.9567 0.6432; H 0.5212 0.0175 0.7378; H 0.1111 0.6226 0.1258; H 0.0732 0.7002 0.0497; H 0.0849 0.6081 0.0105; H 0.8655 0.5171 0.9901; H 0.6939 0.5489 0.0033; H 0.8949 0.5413 0.1040; H 0.3937 0.6365 0.7550; H 0.2449 0.7094 0.7018; H 0.1776 0.6175 0.7131; H 0.2266 0.5743 0.8639; H 0.3542 0.6276 0.9672; H 0.4442 0.5861 0.9032; H 0.6853 0.8380 0.2223; H 0.7901 0.7766 0.1815; H 0.5768 0.7632 0.1436; H 0.7521 0.9446 0.0510; H 0.8853 0.8699 0.1172; H 0.8126 0.9348 0.1731; H 0.0873 0.9060 0.8670; H 0.1534 0.8647 0.7905; H 0.2806 0.9324 0.8733; H 0.0479 0.6748 0.8114; H 0.0987 0.7542 0.7653; H 0.4775 0.9457 0.0129; H 0.5107 0.9310 0.1282; H 0.0489 0.7793 0.9032; H 0.2273 0.7253 0.9745; H 0.3490 0.8094 0.0725; H 0.2309 0.8917 0.0236; H 0.3921 0.8156 0.6561; H 0.7327 0.9711 0.8991; H 0.8034 0.6084 0.8631; H 0.8828 0.6746 0.1528; H 0.3597 0.8300 0.7683; H 0.5595 0.7743 0.7804; H 0.5462 0.9132 0.9004; H 0.7501 0.8595 0.9137; H 0.6203 0.6541 0.8803; H 0.8149 0.7175 0.8992; H 0.6561 0.6797 0.0403; H 0.8352 0.7524 0.0534"}, "gas": {"Ca(C9H23N3)(C2H12B2N)2": {"search": "The learned potential OrbMol-v2 relaxed 24 shaken starts, with any groups turned, and no other isomer tried. DFT relaxed the shape that it has in the crystal's start, and the potential's lowest. The second ended lower, by 0.4 kJ/mol.", "ligand_atoms_at_bonding_distance": "Ca has 4 B and 8 H and 3 N", "dipole_D": 6.33, "structure_Å": "Ca -0.191 0.160 -0.011; N -2.099 -0.899 2.599; N -1.367 2.728 -2.054; N -0.160 -1.751 -1.934; N 2.114 1.330 1.027; N 1.917 -1.636 0.313; C -3.422 -0.288 2.882; C -1.831 -1.945 3.614; C -1.946 4.010 -1.582; C -1.371 2.727 -3.535; C -1.514 -2.294 -2.157; C 0.323 -1.163 -3.194; C 2.898 2.074 0.027; C 1.727 2.263 2.100; C 1.659 -2.587 1.410; C 0.723 -2.852 -1.506; C 2.925 0.243 1.602; C 2.057 -2.371 -0.958; C 3.156 -0.889 0.614; B -2.120 -1.551 1.145; B -0.970 0.218 2.676; B -2.235 1.516 -1.490; B 0.111 2.583 -1.504; H -4.206 -1.059 2.829; H -3.623 0.483 2.127; H -3.414 0.172 3.882; H -2.608 -2.723 3.561; H -1.813 -1.496 4.620; H -0.854 -2.401 3.407; H -1.339 4.853 -1.948; H -1.948 4.013 -0.485; H -2.981 4.105 -1.945; H -0.769 3.568 -3.914; H -2.404 2.806 -3.907; H -0.933 1.786 -3.894; H -2.186 -1.486 -2.473; H -1.900 -2.723 -1.224; H -1.497 -3.079 -2.942; H 1.308 -0.693 -3.063; H -0.380 -0.384 -3.516; H 0.397 -1.934 -3.991; H 3.857 2.429 0.463; H 2.320 2.936 -0.322; H 3.120 1.451 -0.851; H 1.152 1.731 2.870; H 1.101 3.061 1.679; H 2.623 2.723 2.569; H 2.499 -3.308 1.504; H 0.728 -3.137 1.234; H 1.541 -2.047 2.357; H 0.912 -3.546 -2.356; H 0.185 -3.430 -0.740; H 2.402 -0.131 2.495; H 3.911 0.634 1.942; H 2.734 -3.246 -0.834; H 2.540 -1.701 -1.687; H 3.551 -0.482 -0.330; H 3.936 -1.573 1.012; H -2.929 -2.464 1.093; H -0.895 0.686 3.800; H -3.379 1.565 -1.910; H 0.817 3.492 -1.913; H -0.988 -1.975 0.908; H -2.421 -0.675 0.341; H 0.098 -0.314 2.363; H -1.250 1.112 1.873; H -1.687 0.482 -1.869; H -2.210 1.591 -0.264; H 0.576 1.495 -1.882; H 0.039 2.601 -0.276"}}}, "run_times": ["r²SCAN single point on a molecule, to choose its spin, in VASP (70 atoms): 70 s on 32 vCPUs (Intel Xeon).", "rev-vdW-DF2 relaxation of a crystal and its cell in VASP (280 atoms): 1,871 s on 32 vCPUs (AMD EPYC).", "single points on a crystal, up to r²SCAN+rVV10, in VASP (280 atoms): 1,084 s on 32 vCPUs (AMD EPYC).", "single points on a crystal, up to PBE0, in VASP (280 atoms): 1,940 s on 32 vCPUs (AMD EPYC).", "rev-vdW-DF2 single point on a molecule in its crystal's shape, in VASP (70 atoms): 128 s on 32 vCPUs (AMD EPYC).", "a search of a molecule's shapes, with the learned potential OrbMol-v2 (70 atoms): 118 s on 8 vCPUs (Intel Xeon).", "rev-vdW-DF2 relaxation of a molecule in VASP, 2 runs (70 atoms): 592 to 863 s each on 32 vCPUs (AMD EPYC).", "single points on a molecule, up to r²SCAN+rVV10, in VASP (70 atoms): 493 s on 32 vCPUs (AMD EPYC).", "single points on a molecule, up to PBE0, in VASP (70 atoms): 297 s on 32 vCPUs (AMD EPYC)."]}